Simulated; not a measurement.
{"formula": "C16H12BrFO2S", "space_group": "P-1", "property": "orbital make-up of the electronic states", "method": {"name": "r²SCAN+rVV10, with Löwdin's projections of the states", "program": "our DFT code", "known_error": "In our tests on 61 crystals, our DFT code and VASP agreed within 0.05 eV on a centre and 1 point on a share nine times in ten, but another choice of orbitals often changes a share by 10 to 60% of itself, and typically moves a centre by 0.1 eV, or by 0.3 for an early metal's d and 0.7 for a metal's p."}, "notes": ["Our DFT code projects the states on free atoms' orbitals, made orthogonal by Löwdin's method, and our own script averages over energy, so counts and shares are approximate.", "A shell's centre is the mean energy of the middle 80% of its filled states, over all its element's atoms, and its marks are the means around their 10% and 90% points. Its count includes its share of the bonds, so a formally empty shell has one too.", "What a shell has below the lowest energy that is counted, as in the 2s bands of N, O and F, is left out, so its count can be short.", "Energies are from the valence-band top, and states are counted down to −12 eV. A shell may have gaps between its marks, so its centre is a mean and needn't be a level. Weight in a distant band can pull a mark far out, and the centre too.", "The shares of the highest filled and the lowest empty state are means over any states that are degenerate with them. Those within 0.3 eV can differ, since a flatter band nearby can outweigh that state.", "The rest of the states lies in shells that aren't named, such as most elements' outer s, or in no orbital, as between the atoms.", "These states are calculated without spin–orbit coupling, which would split Br 4p.", "The remaining notes are on the crystal's structure and ground state.", "In a crystal of molecules, the gap in r²SCAN+rVV10 was typically 35 to 45% narrower than by G₀W₀ in our tests."], "structure": {"cell": {"a": 7.575, "b": 8.522, "c": 12.055, "alpha": 96.14, "beta": 92.94, "gamma": 113.48}, "sites": [["C", "2i", 0.0095, 0.3113, 0.4159], ["C", "2i", 0.0238, 0.1771, 0.577], ["C", "2i", 0.104, 0.463, 0.8777], ["C", "2i", 0.1153, 0.2602, 0.4901], ["C", "2i", 0.1672, 0.8587, 0.4077], ["C", "2i", 0.1831, 0.7226, 0.57], ["C", "2i", 0.189, 0.649, 0.8693], ["C", "2i", 0.2002, 0.0701, 0.1095], ["C", "2i", 0.2673, 0.9234, 0.9324], ["C", "2i", 0.2719, 0.8059, 0.4824], ["C", "2i", 0.2804, 0.7402, 0.7875], ["C", "2i", 0.2846, 0.072, 0.9998], ["C", "2i", 0.3347, 0.9199, 0.8267], ["C", "2i", 0.3838, 0.2252, 0.9558], ["C", "2i", 0.4311, 0.0732, 0.7836], ["C", "2i", 0.4538, 0.2231, 0.851], ["H", "2i", 0.0539, 0.588, 0.1281], ["H", "2i", 0.0775, 0.377, 0.3472], ["H", "2i", 0.1276, 0.1582, 0.1163], ["H", "2i", 0.1456, 0.393, 0.8103], ["H", "2i", 0.1536, 0.4393, 0.9583], ["H", "2i", 0.0947, 0.9412, 0.1181], ["H", "2i", 0.2325, 0.9296, 0.3405], ["H", "2i", 0.2643, 0.2823, 0.4798], ["H", "2i", 0.3117, 0.113, 0.1806], ["H", "2i", 0.4223, 0.8303, 0.4743], ["H", "2i", 0.4043, 0.3467, 0.0043], ["H", "2i", 0.4802, 0.0745, 0.701], ["O", "2i", 0.1772, 0.7579, 0.9576], ["O", "2i", 0.4744, 0.2634, 0.3598], ["S", "2i", 0.3177, 0.6446, 0.6598], ["Br", "2i", 0.4226, 0.5631, 0.2062], ["F", "2i", 0.1264, 0.1288, 0.6503]], "relaxed_in": "r²SCAN+rVV10", "starting_structure": "a measured one from the Crystallography Open Database"}, "values": {"filled_shells": {"C 2p": {"electrons_per_atom": 2.7, "centre_eV": -4.88, "lower_mark_eV": -9.1, "upper_mark_eV": -1.0}, "H 1s": {"electrons_per_atom": 0.7, "centre_eV": -5.46, "lower_mark_eV": -9.2, "upper_mark_eV": -3.3}, "O 2p": {"electrons_per_atom": 4.4, "centre_eV": -4.06, "lower_mark_eV": -8.3, "upper_mark_eV": -0.7}, "S 3p": {"electrons_per_atom": 2.7, "centre_eV": -5.04, "lower_mark_eV": -8.4, "upper_mark_eV": -0.7}, "Br 4p": {"electrons_per_atom": 5.0, "centre_eV": -2.61, "lower_mark_eV": -5.6, "upper_mark_eV": -1.2}, "F 2p": {"electrons_per_atom": 5.2, "centre_eV": -5.83, "lower_mark_eV": -9.0, "upper_mark_eV": -3.0}}, "shares_within_0.3_eV_of_the_valence_band_top_percent": {"C 2p": 46, "O 2p": 26, "S 3p": 14, "Br 4p": 2, "F 2p": 2, "H 1s": 1, "the rest": 8}, "shares_within_0.3_eV_of_the_conduction_band_bottom_percent": {"C 2p": 83, "H 1s": 6, "O 2p": 4, "S 3p": 1, "the rest": 6}, "shares_of_the_highest_filled_state_percent": {"C 2p": 45, "O 2p": 24, "S 3p": 16, "F 2p": 4, "the rest": 10}, "shares_of_the_lowest_empty_state_percent": {"C 2p": 83, "H 1s": 7, "O 2p": 4, "the rest": 5}}, "ground_state": {"method": "r²SCAN+rVV10", "program": "our DFT code", "energy_above_hull_meV_per_atom": 252, "magnetic_order": "none"}, "run_times": {"this_property": ["Our DFT code, r²SCAN+rVV10 single point with density of states (66 atoms, 48 k-points, 280-point k-mesh for the density of states): 3.4 min on 16 vCPUs (Intel Xeon)."]}}